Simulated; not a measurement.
{"formula": "Cs2KCrF6", "space_group": "Fm-3m", "property": "band gap and magnetic moments under pressure", "method": {"name": "r²SCAN+U (U = 1 eV on Cr), from cells of slightly less and more volume with the shape and atoms relaxed, at 0 K", "program": "dft", "known_error": "In our tests of r²SCAN on nine mostly stiff crystals without moments, the gap's dE/d ln V was on average 1.0 eV from the measured one and its dE/dP 7 meV per GPa, though a soft crystal's error per GPa can be many times that, and those tests say nothing of a magnet's slopes."}, "notes": ["The remaining notes are on the crystal's structure and ground state.", "In our tests on five chlorides and bromides, the gap in r²SCAN with a U was up to 1.5 eV too narrow. We have tested no fluoride, whose gap may be several eV too narrow.", "r²SCAN+U can choose the wrong magnetic order, or give one to a crystal that really has none."], "caution": "The crystal's structure or ground state is in some doubt; see the notes after the results.", "values": {"gap_slope_with_pressure_meV_per_GPa": 29.7, "gap_slope_with_log_volume_eV": -1.21, "least_direct_gap_slope_with_log_volume_eV": -1.21, "log_moment_slope_with_log_volume": 0.02, "hydrostatic_bulk_modulus_GPa": 40.9}, "structure": {"cell": {"a": 8.994}, "sites": [["Cs", "8c", 0.25, 0.25, 0.25], ["K", "4a", 0, 0, 0], ["Cr", "4b", 0.5, 0.5, 0.5], ["F", "24e", 0.2861, 0, 0]], "relaxed_in": "r²SCAN+U (U = 1 eV on Cr)", "starting_structure": "a measured one from the Crystallography Open Database"}, "ground_state": {"method": "r²SCAN+U", "program": "dft", "energy_above_hull_meV_per_atom": 0, "band_gap_eV": 4.21, "magnetic_order": "ferromagnetic", "kind_of_order_is_decided_in_this_method": false}, "notes_on_the_results": {"notes": ["With 2% less and more volume (steps of 0.02 in ln V), and the shape and atoms relaxed, in the same magnetic order, the pressure changes by +0.86 and −0.77 GPa, which is a bulk modulus of 40.9 GPa.", "The r²SCAN+U gap changes by +25 meV when squeezed and by −24 meV when stretched, so dE/d ln V is −1.21 eV and dE/dP is 29.7 meV per GPa.", "The gap stays direct, so the least direct gap has nearly the same slope.", "The integral of the spin density's size, which is 0.31 μB per atom, changes by −0.05% when squeezed and by +0.05% when stretched, so d ln m/d ln V is 0.02. The net moment doesn't change.", "The remaining notes are on the crystal's structure and ground state.", "The magnetic order is undecided, since the lowest states are too close to rank with confidence."]}, "run_times": {"this_property": ["r²SCAN+U relaxation in a fixed cell, 3 runs (10 atoms, 6×6×6 k-mesh, spin-polarised): from 6 s (1 step) to 13 s (3 steps) on 16 vCPUs (AMD EPYC), summing to 31 s.", "r²SCAN+U single point with band energies, 3 runs (10 atoms, 6×6×6 k-mesh, bands at 22 k-points, spin-polarised): 10 to 11 s each on 4 vCPUs (AMD EPYC), summing to 32 s.", "Together these used 10 vCPU-minutes."]}}